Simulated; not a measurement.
{"formula": "Y4CS2", "space_group": "Cmmm", "property": "surface energy and work function", "of": {"face": "(2 0 1)", "termination": "Y, with Y2CS2 at 0.16 Å beneath it as cut"}, "method": {"name": "r²SCAN on a slab", "program": "dft", "known_error": "In our r²SCAN tests, work functions were 0.2 eV too low on average and up to 0.7 (37 faces of 16 crystals), and five elements' mean surface energies within 21% of measurement; compounds' are untested."}, "notes": ["The surface stress is rough: in our test on one face of a metal, it went from 0.8 to 1.9 N/m with the mesh and the thickness.", "The cut breaks 8.5 Y–Y (3.42 to 3.56 Å), 6.8 Y–S (2.72 Å) and 3.4 Y–C (2.55 Å) bonds per nm², for the two new faces together.", "The slab is bare and stoichiometric. A learned potential (PET-OMat) chose its cut and starting positions, from which r²SCAN relaxed it. A reconstruction may have been missed, and no other thickness was tried."], "values": {"surface_energy_J_per_m2": 0.79, "work_function_eV": 2.5, "tensile_surface_stress_averaged_over_directions_N_per_m": 1.1, "outer_atoms_move_out_from_slab_middle_A": {"Y": -0.48}}, "structure": {"cell": {"a": 7.733, "b": 10.85, "c": 3.787}, "sites": [["Y", "4g", 0.2792, 0, 0], ["Y", "4j", 0, 0.271, 0.5], ["C", "2c", 0.5, 0, 0.5], ["S", "4e", 0.25, 0.25, 0]], "relaxed_in": "r²SCAN", "starting_structure": "a calculated one from the Alexandria database", "slab": {"atoms": 28, "thickness_A": 10.8, "surface_cell": {"a": 7.66, "b": 7.66, "gamma": 90.1}}}, "ground_state": {"method": "r²SCAN", "program": "dft", "energy_above_hull_meV_per_atom": 46, "magnetic_order": "none"}, "run_times": {"this_property": ["The learned potential PET-OMat, first guess at the structure, which DFT may not use (7 atoms): 12 s on 4 vCPUs (AMD EPYC).", "The learned potential PET-OMat, screening and relaxations of candidate slabs, 3 runs (at most 112 atoms): from 36 s (1 face) to 2.7 min (13 faces) on 16 vCPUs, summing to 4.2 min.", "r²SCAN relaxation in a fixed cell, 5 runs (cell with vacuum, 5 steps): from 28 s (28 atoms, 25 k-points) to 75 s (42 atoms, 30 k-points) on 16 vCPUs (Intel Xeon), summing to 3.6 min.", "r²SCAN single point, 10 runs: from 7 s (7 atoms, 1,260 k-points) to 1.9 min (42 atoms, 60 k-points, cell with vacuum) on 16 vCPUs, summing to 6.1 min.", "Together these used 3.7 vCPU-hours.", "These runs were for 5 cuts of its faces together."]}}